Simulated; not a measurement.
{"formula": "Pb2MgWO6", "space_group": "Fm-3m", "property": "refractive index and optical absorption", "method": {"name": "r²SCAN with spin–orbit coupling, by independent particles, with the shift that would give HSE06's gap without the coupling, and without excitons, local fields or phonons", "program": "dft", "known_error": "In our tests it missed 15 measured gaps of compounds of Tl, Pb or Bi by 0.4 eV on average, mostly too low, and eight refractive indices were 4% too high."}, "notes": ["Each transition is smeared by 0.1 eV, which limits how well an onset is placed.", "The onsets share the error of HSE06's gap. In our tests on 25 oxides of early transition metals to which it gave 2 to 4 eV, HSE06 missed the measured gap, mostly an edge of absorption, by 0.4 eV on average, and was usually too wide.", "The remaining notes are on the crystal's structure and ground state.", "A real form can lie above another if it is made at high pressure or temperature. DFT can also misrank two forms, as r²SCAN puts rutile above anatase, and hcp Co above bcc.", "The gap in r²SCAN is typically 20 to 30% too narrow, by our tests."], "values": {"refractive_index_at_long_wavelengths": 2.49, "electronic_permittivity": 6.22, "refractive_index_at_589_nm": 2.62, "abbe_number": 15, "onset_of_direct_absorption_at_1_per_μm_eV": 3.62, "onset_above_band_gap_eV": 0.18, "onset_of_direct_absorption_at_10_per_μm_eV": 4.14, "direct_absorption_at_589_nm_per_μm": 0, "efficiency_of_an_ideal_solar_cell_0.5_μm_thick_by_direct_absorption_percent": 0.7}, "structure": {"cell": {"a": 7.971}, "sites": [["Pb", "8c", 0.25, 0.25, 0.25], ["Mg", "4a", 0, 0, 0], ["W", "4b", 0.5, 0.5, 0.5], ["O", "24e", 0.2591, 0, 0]], "relaxed_in": "r²SCAN", "starting_structure": "a calculated one from the Materials Project"}, "ground_state": {"method": "r²SCAN", "program": "dft", "energy_above_hull_meV_per_atom": 16, "magnetic_order": "none"}, "notes_on_the_results": {"notes": ["Every transition is moved up by 0.77 eV, which without the coupling would make the least direct gap 3.83 eV, as in HSE06. The coupling narrows r²SCAN's least direct gap by 0.22 eV, to 2.84 eV, which the shift makes 3.62 eV. It narrows r²SCAN's band gap by 0.09 eV, and the same change turns the 3.52 eV in HSE06 into 3.43 eV.", "Up to 11 eV, the mean ε₂, smoothed, has peaks of 18 at 5.1 eV and 5.7 at 8.3 eV.", "Without the coupling, by the same functional and shift, absorption would reach 1 per μm at 3.98 eV, which is 0.46 eV above its band gap of 3.52 eV; the index at 589 nm would be 2.55; the Abbe number would be 17.9; a film's efficiency would be 0.1%.", "The remaining notes are on the crystal's structure and ground state.", "The crystal lies 16 meV per atom above another structure of this formula, a measured one (COD 1001662) in space group Pnma."]}, "run_times": {"this_property": ["HSE06 single point (10 atoms, 4×4×4 k-mesh): 8 s on 16 vCPUs (Intel Xeon).", "r²SCAN+SOC single point with band energies (10 atoms, 4×4×4 k-mesh, with a search for the band edges over many further k-points): 9 s on 16 vCPUs (AMD EPYC).", "r²SCAN+SOC single point with independent-particle optics (10 atoms, 5×5×5 k-mesh, 30×30×30 k-mesh for the optics, 68 empty bands): 19 min on 16 vCPUs (AMD EPYC).", "r²SCAN single point with independent-particle optics (10 atoms, 5×5×5 k-mesh, 30×30×30 k-mesh for the optics, 34 empty bands): 1.7 min on 16 vCPUs (AMD EPYC).", "r²SCAN single point with independent-particle optics (10 atoms, 5×5×5 k-mesh, 34 empty bands): 26 s on 4 vCPUs (AMD EPYC).", "Together these used 5.6 vCPU-hours."]}}